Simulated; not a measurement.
{"formula": "HgZnS2", "space_group": "R3m", "property": "refractive index and optical absorption", "method": {"name": "r²SCAN by independent particles, moved to HSE06's gap, without excitons, local fields, phonons or spin–orbit coupling", "program": "dft", "known_error": "In our tests on 54 crystals with direct gaps over 1.2 eV, it missed the refractive index measured below the gap by 3% on average, while Abbe numbers were about a quarter too high, and absorption near the edge was often only half the measured."}, "notes": ["If p, d or f levels of Hg form a band edge, spin–orbit coupling mixes them, which can shrink the spread between polarisations.", "The onsets share the error of HSE06's gap. In our tests on 150 semiconductors to which it gave 1 to 4 eV, HSE06 missed the measured gap by 0.3 eV on average, and was up to about 1 eV too narrow in ionic ones."], "caution": "The crystal's structure or ground state is in some doubt; see the notes after the results.", "structure": {"cell": {"a": 3.974, "c": 19.831}, "sites": [["Hg", "3a", 0, 0, 0], ["Zn", "3a", 0, 0, 0.4956], ["S", "3a", 0, 0, 0.1272], ["S", "3a", 0, 0, 0.6123]], "relaxed_in": "r²SCAN", "starting_structure": "a calculated one from the Materials Project"}, "values": {"refractive_index_at_long_wavelengths": 2.56, "electronic_permittivity": 6.55, "refractive_index_at_589_nm": 2.75, "refractive_index_at_589_nm_by_polarisation": {"across c": 2.66, "along c": 2.92}, "birefringence_at_long_wavelengths": 0.086, "birefringence_at_589_nm": 0.259, "abbe_number": null, "onset_of_direct_absorption_at_1_per_μm_eV": 1.43, "onset_above_band_gap_eV": 0.04, "onset_of_direct_absorption_at_10_per_μm_eV": 2.79, "direct_absorption_at_589_nm_per_μm": 5.9, "efficiency_of_an_ideal_solar_cell_0.5_μm_thick_by_direct_absorption_percent": 31.2}, "ground_state": {"method": "r²SCAN", "program": "dft", "energy_above_hull_meV_per_atom": 53, "magnetic_order": "none"}, "notes_on_the_results": {"notes": ["Every transition is moved up by 0.61 eV, which makes the least direct gap 1.39 eV, as in HSE06. That is also its band gap.", "The transition across r²SCAN's least direct gap, at Γ, is allowed: its Kane energy 2|p|²/m is 4.48 eV, as a mean over polarisations (6.7 across c and 0.00 along c). That is summed over the 2 transitions within about 0.03 eV of the lowest.", "Some polarisation reaches 1 per μm at 1.41 eV, and at 1.77 eV all of them do, a spread of 0.35 eV. By axis, it is first reached at 1.41 eV across c and 1.77 eV along c.", "Up to 8 eV, the mean ε₂, smoothed by 0.1 eV, has peaks of 5.1 at 4.2 eV, 5.8 at 5.7 eV and 12 at 6.9 eV.", "Light of 589 nm lies above the direct gap, so the index there is the real part of a complex one, which we haven't tested and which can change fast with the wavelength. The mean index doesn't rise from 656 nm to 486, where it is 2.77 and 2.74, so it has no Abbe number.", "Sunlight (AM1.5G) offers 33.1 mA/cm² above the band gap of 1.39 eV, of which a film 500 nm thick on a mirror, with no reflection at its front, absorbs 30.9. With only the radiative loss of a perfect absorber with that gap, a film's efficiency would be 31.2%.", "The remaining notes are on the crystal's structure and ground state.", "Another structure of this formula, one built by analogy in space group P-4m2, lies 20 meV per atom below the crystal.", "Without spin–orbit coupling, a narrow gap in r²SCAN of a compound of Sb, Te, Hg or Tl can be too wide as well as too narrow."]}, "run_times": {"this_property": ["HSE06 single point with band energies (4 atoms, 196 k-points, bands at 1 k-point): 11 s on 16 vCPUs (AMD EPYC).", "r²SCAN single point with independent-particle optics, 2 runs (4 atoms, 392 k-points): 9 s (1 k-point for the optics, 7 empty bands) and 2.7 min (18 empty bands, k·p interpolation between the k-points) on 4 vCPUs (AMD EPYC).", "Together these used 14 vCPU-minutes."]}}